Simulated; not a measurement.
{"formula": "HgGa2Se4", "space_group": "I-4", "property": "an insulator's quasiparticle gap, as photoemission measures it", "method": {"name": "G₀W₀, starting from the crystal as relaxed in r²SCAN+rVV10", "program": "dft", "settings": {"start": "PBE"}, "as_run": ["G₀W₀ from PBE, by the DFT code, on the structure that r²SCAN+rVV10 relaxed in the DFT code, with the screening's full dependence on frequency and without spin–orbit coupling or phonons."], "by_quantity": ["band gap, least direct gap: G₀W₀ from PBE"], "in_general": "One step of many-body perturbation theory corrects a starting functional's band edges for screened exchange and correlation. Excitons, phonons and spin–orbit coupling, which usually lower absorption edges, are left out. Started from r²SCAN it averaged 0.1 eV above 24 simple solids' measured gaps, and started from HSE06 0.3, scattering by 0.2. From r²SCAN, shallow filled d levels left gaps too narrow, by 1.4 eV in CuCl and 0.5 in ZnO, probably partly because our basis is incomplete. The DFT code calculates the quasiparticle levels. Our own scripts extrapolate them in plane waves and k-points, interpolate the corrections onto the crystal's denser bands, and for heavy atoms may estimate spin–orbit coupling from its effect in r²SCAN.", "caveats": ["One step of GW depends on its start. From PBE it usually leaves gaps too narrow, most with shallow filled d levels, or where it more than doubles PBE's gap."]}, "notes": ["G₀W₀ from PBE, by the DFT code, on the structure that r²SCAN+rVV10 relaxed in the DFT code, with the screening's full dependence on frequency and without spin–orbit coupling or phonons."], "values": {"band_gap_by_G₀W₀_from_PBE_in_eV": 1.9, "least_direct_gap_by_G₀W₀_from_PBE_in_eV": 1.9, "excess_of_the_least_direct_gap_over_the_band_gap_by_G₀W₀_from_PBE_in_eV": 0}, "structure": {"cell": {"a": 5.756, "c": 10.782}, "sites": [["Hg", "2a", 0, 0, 0], ["Ga", "2b", 0, 0, 0.5], ["Ga", "2c", 0, 0.5, 0.25], ["Se", "8g", 0.2227, 0.24, 0.64]], "relaxed_in": "r²SCAN+rVV10", "starting_structure": "a calculated one from the Materials Project"}, "notes_on_the_results": {"notes": ["Band gap by G₀W₀: 1.90 eV, direct, at Γ.", "In PBE, G₀W₀'s two edge states lie 1.04 eV apart. With bare exact exchange in place of PBE's exchange and correlation they would lie 6.7 eV apart, so screening takes back 4.8 eV. The quasiparticles' weights Z are 0.75 at the top and 0.78 at the bottom.", "Convergence: 64 k-points, with the screening and the empty bands cut off at 100 eV, give an unconverged 1.84 eV. Extrapolating the mesh, from 32 and 64 points, changes that by +0.05 eV. Extrapolating the basis, by runs with harder PAW files and cutoffs of up to 260 eV on a coarser mesh, and by a remainder that is fitted to higher cutoffs in small cells, changes it by +0.01 eV. The numerical error is about ±0.07 eV, mostly from the basis.", "Spin–orbit coupling narrows r²SCAN's gap by 0.12 eV."], "on_the_method": {"caveats": ["The numerical error is about ±0.07 eV, mostly from the basis."], "uncertainty_of_the_calculation": {"band gap": "0.07 eV"}}}, "run_times": {"this_calculation": ["G₀W₀@PBE quasiparticle energies with their ground state, 5 runs (7 atoms): from 24 s (4 k-points, 461 bands, 100 eV screening cutoff) to 14 min (4 k-points, 1,763 bands, 260 eV screening cutoff) on 4 vCPUs (Intel Xeon), summing to 24 min.", "G₀W₀@PBE quasiparticle energies with their ground state (7 atoms, 4×4×4 k-mesh, 461 bands, 100 eV screening cutoff): 3.6 min on 16 vCPUs (AMD EPYC).", "r²SCAN+rVV10 single point with band energies (7 atoms, 4×4×4 k-mesh, bands at 11 k-points): 9 s on 4 vCPUs (Intel Xeon).", "r²SCAN single point, 2 runs (7 atoms): 8 s (4×4×4 k-mesh) and 13 s (245 k-points) on 4 vCPUs (Intel Xeon).", "r²SCAN single point with band energies, 2 runs (7 atoms, 4×4×4 k-mesh): 7 s (bands at 3 k-points) and 16 s (bands at 62 k-points) on 4 vCPUs (Intel Xeon).", "r²SCAN+SOC single point with band energies (7 atoms, 4×4×4 k-mesh, with a search for the band edges over many further k-points): 8 s on 16 vCPUs (AMD EPYC).", "Together these used 2.7 vCPU-hours."]}}